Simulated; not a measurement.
{"formula": "Sr3Pd", "space_group": "Cmcm", "property": "electric field gradients and quadrupole couplings", "method": {"name": "r²SCAN+rVV10", "program": "our DFT code", "known_error": "In our tests on 74 crystals, 83 quadrupole couplings of various elements lay typically 10% from the measured ones, and within 25% four times in five, though small ones can be far off."}, "notes": ["The gradients are for atoms at rest. Vzz is the tensor's principal value of largest size. A coupling is the size of eQVzz/h, for the isotope's tabulated quadrupole moment Q (Stone, IAEA, INDC(NDS)-0833, 2021). A site's number counts its element's sites in the structure's order.", "The gradient at Pd is what is left of large parts that cancel. In our repeats of gradients over 0.3 × 10²¹ V/m² that passed our other checks, our DFT code's and VASP's sizes differed by over a quarter at 3 of 36 sites of Pd and 12 of 55 of Pt."], "caution": "Some of these results are doubtful; see the notes after them.", "values": {"sites": {"Sr1": {"Vzz_1e21_V_per_m2": 4.27, "asymmetry": 0.05, "isotope": "87Sr", "quadrupole_coupling_size_MHz": 31.5, "highest_NQR_line_MHz": 5.25}, "Sr2": {"Vzz_1e21_V_per_m2": 2.42, "asymmetry": 0.31, "isotope": "87Sr", "quadrupole_coupling_size_MHz": 17.8, "highest_NQR_line_MHz": 2.95}, "Pd": {"Vzz_1e21_V_per_m2": -4.67, "asymmetry": 0.94, "Vzz_axis": "along c", "isotope": "105Pd", "quadrupole_coupling_size_MHz": 74.5, "highest_NQR_line_MHz": 19.9}}}, "structure": {"cell": {"a": 4.27, "b": 14.028, "c": 10.342}, "sites": [["Sr", "4c", 0, 0.0866, 0.25], ["Sr", "8f", 0, 0.3524, 0.071], ["Pd", "4c", 0, 0.7442, 0.25]], "relaxed_in": "r²SCAN+rVV10", "starting_structure": "a calculated one from the Open Quantum Materials Database"}, "ground_state": {"method": "r²SCAN+rVV10", "program": "our DFT code", "energy_above_hull_meV_per_atom": 14, "magnetic_order": "none"}, "notes_on_the_results": {"notes": ["By Löwdin's projections, Pd's d orbitals hold 9.46 electrons, and dxy + dx²−y² − (dxz + dyz)/2 − dz² is 0.00, with z along the axis of Vzz. These counts move charge from anions to cations, so they compare only between sites with like neighbours, and to about 0.03 electron. A positive imbalance makes Vzz more positive, but uneven p orbitals, which aren't counted, often outweigh it.", "At Sr1 and Sr2, a coarser mesh of k-points may change the gradient by up to a quarter, or by 0.04 × 10²¹ V/m² where it is small.", "Where the asymmetry is near 1, Vzz's sign and axis say little."]}, "run_times": {"this_property": ["Our DFT code, r²SCAN+rVV10 single point with electric field gradients, 2 runs (8 atoms): 15 s (600 k-points) and 27 s (1,280 k-points) on 16 vCPUs (AMD EPYC).", "Our DFT code, r²SCAN+rVV10 single point (8 atoms, 288 k-points): 13 s on 16 vCPUs (AMD EPYC).", "Together these used 15 vCPU-minutes."]}}